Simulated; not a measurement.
{"formula": "MgGa2I8", "space_group": "C2/m", "property": "phonon spectrum", "method": {"name": "harmonic phonons by finite displacements in r²SCAN+rVV10", "program": "The DFT code for the forces and phonopy 4.13 for the interpolation, with our own scripts for the force constants and sums", "known_error": "In our tests of r²SCAN on insulators without moments, the highest optical frequency at Γ, without any longitudinal shift, was typically 1.3% from the measured one (91 crystals) and the entropy at 298 K 1.2% (62), with nine in ten within about 6 and 4%, but one soft polar mode was 30% too low."}, "notes": ["The force constants are from frozen waves at 6 distinct wavevectors, on a superlattice that is at least 13 Å across.", "The LO–TO splitting is from Born charges and ε∞ found by perturbation theory with r²SCAN.", "The optical frequencies at Γ are without the shift of the longitudinal modes.", "The sums over the modes are given whether or not the crystal survives to each temperature, and leave out anharmonicity and thermal expansion.", "An instability between the calculated wavevectors could be missed, as could a weak one to a uniform strain.", "The Debye temperature is that of a Debye spectrum with the same mean frequency, and can lie far from the usual one, which rests on the sound waves.", "The dispersion's lines are in the reciprocal axes of the conventional cell, and run from Γ up to the wave that doubles the primitive cell. A point with * is interpolated, which is least sure for the lowest branches, and can make a real mode imaginary. At ζ = 0 the longitudinal modes have their shift for that direction.", "Wavevectors q are in the reciprocal axes of the conventional cell.", "The values leave out spin–orbit coupling.", "The remaining notes are on the crystal's structure and ground state.", "The gap of a halide in r²SCAN+rVV10 is typically 25 to 35% too narrow, by our tests.", "With spin–orbit coupling a gap in r²SCAN+rVV10 is usually too narrow, so it needn't be nearer the real one than the gap without."], "caution": "The crystal's structure or ground state is in some doubt; see the notes after the results.", "values": {"has_imaginary_modes": false, "highest_frequency_cm-1": 258, "optical_frequencies_at_gamma_cm-1": [30, 34, 37, 42, 42, 45, 49, 52, 52, 60, 65, 67, 68, 72, 72, 83, 83, 92, 107, 137, 143, 152, 172, 193, 212, 215, 232, 232, 236, 250], "highest_longitudinal_frequency_at_gamma_cm-1": 253, "frequencies_at_zone_boundary_cm-1": {"q = (1/2, 1/2, 0)": [12, 19, 29, 32, 35, 38, 39, 43, 44, 47, 52, 56, 58, 63, 66, 70, 72, 74, 79, 84, 90, 105, 136, 142, 152, 172, 193, 215, 215, 226, 238, 242, 249], "q = (1, 0, 0)": [22, 24, 29, 32, 33, 35, 42, 42, 43, 52, 52, 58, 59, 62, 67, 70, 71, 75, 78, 85, 91, 104, 136, 141, 152, 172, 191, 216, 221, 229, 233, 246, 250], "q = (0, 0, 1/2)": [25, 25, 29, 31, 39, 39, 39, 42, 45, 50, 51, 55, 56, 58, 67, 71, 75, 77, 77, 87, 91, 102, 141, 144, 160, 172, 196, 213, 233, 233, 235, 237, 256], "q = (1, 0, 1/2)": [30, 30, 35, 36, 38, 40, 41, 42, 43, 56, 58, 59, 61, 62, 62, 65, 66, 74, 82, 86, 89, 101, 141, 143, 151, 171, 196, 202, 223, 231, 236, 241, 258], "q = (1/2, 1/2, 1/2)": [30, 33, 34, 36, 37, 37, 38, 42, 43, 54, 56, 56, 59, 59, 65, 67, 70, 75, 78, 87, 90, 100, 141, 144, 155, 171, 197, 206, 227, 230, 236, 239, 253]}, "dispersion_cm-1": {"(ζ, 0, 0)": {"ζ = 0": [0, 0, 0, 30, 34, 37, 42, 43, 45, 49, 52, 52, 60, 65, 67, 68, 72, 72, 83, 83, 92, 107, 137, 143, 155, 172, 193, 215, 225, 232, 236, 246, 252], "ζ = 1/2*": [13, 14, 22, 32, 35, 36, 40, 42, 46, 48, 52, 56, 59, 64, 68, 69, 69, 76, 80, 83, 91, 106, 137, 142, 154, 173, 192, 215, 224, 230, 235, 246, 251], "ζ = 1": [22, 24, 29, 32, 33, 35, 42, 42, 43, 52, 52, 58, 59, 62, 67, 70, 71, 75, 78, 85, 91, 104, 136, 141, 152, 172, 191, 216, 221, 229, 233, 246, 250]}, "(0, ζ, 0)": {"ζ = 0": [0, 0, 0, 30, 34, 37, 42, 43, 45, 49, 52, 53, 60, 65, 67, 68, 72, 72, 83, 83, 92, 107, 137, 143, 152, 173, 193, 212, 215, 232, 232, 248, 250], "ζ = 1/2*": [17, 22, 25, 30, 36, 38, 38, 40, 47, 49, 52, 56, 57, 63, 68, 69, 70, 76, 80, 83, 90, 105, 136, 142, 151, 172, 193, 215, 217, 227, 233, 245, 247], "ζ = 1": [22, 24, 29, 32, 33, 35, 42, 42, 43, 52, 52, 58, 59, 62, 67, 70, 71, 75, 78, 85, 91, 104, 136, 141, 152, 172, 191, 216, 221, 229, 233, 246, 250]}, "(0, 0, ζ)": {"ζ = 0": [0, 0, 0, 30, 34, 37, 42, 43, 45, 49, 52, 52, 60, 65, 67, 68, 72, 77, 83, 83, 92, 107, 139, 143, 172, 174, 193, 215, 223, 232, 236, 237, 252], "ζ = 1/4*": [14, 16, 31, 32, 35, 37, 40, 43, 43, 50, 51, 52, 56, 62, 69, 69, 70, 79, 81, 83, 93, 104, 141, 143, 167, 172, 194, 213, 229, 232, 235, 237, 254], "ζ = 1/2": [25, 25, 29, 31, 39, 39, 39, 42, 45, 50, 51, 55, 56, 58, 67, 71, 75, 77, 77, 87, 91, 102, 141, 144, 160, 172, 196, 213, 233, 233, 235, 237, 256]}}, "density_of_states": {"bin_width_cm-1": 20, "percent_of_modes": [2, 18, 20, 17, 8, 3, 1, 7, 3, 3, 3, 10, 5]}, "mean_frequency_cm-1": 104, "mean_frequency_by_element_cm-1": {"Mg": 187, "Ga": 170, "I": 77}, "debye_temperature_of_the_mean_frequency_K": 199, "widest_gap_cm-1": 29, "branch_groups": [{"branches": 22, "range_cm-1": [0, 107], "kinetic_energy_percent": {"I": 90}}, {"branches": 2, "range_cm-1": [136, 145], "kinetic_energy_percent": {"I": 94}}, {"branches": 2, "range_cm-1": [151, 181], "kinetic_energy_percent": {"Mg": 51, "I": 29, "Ga": 20}}, {"branches": 7, "range_cm-1": [191, 258], "kinetic_energy_percent": {"Ga": 54, "I": 24, "Mg": 22}}], "zero_point_energy_meV_per_atom": 19.3, "vibrational_free_energy_meV_per_atom": {"50 K": 17, "100 K": 7, "200 K": -27, "298 K": -72, "600 K": -256, "1000 K": -559}, "vibrational_entropy_J_per_K_mol_atoms": {"50 K": 12.4, "100 K": 24.4, "200 K": 39.6, "298 K": 49.1, "600 K": 66.3, "1000 K": 78.9}, "isochoric_heat_capacity_J_per_K_mol_atoms": {"50 K": 14.4, "100 K": 20.1, "200 K": 23.4, "298 K": 24.2, "600 K": 24.8, "1000 K": 24.9}, "isochoric_specific_heat_at_298_K_J_per_g_K": 0.226, "mean_on_site_force_constant_N_per_m": {"Mg": 55, "Ga": 145, "I": 65}, "rms_displacement_along_one_axis_at_298_K_Å": {"Mg": 0.167, "Ga": 0.158, "I": 0.173}, "rms_displacement_along_one_axis_at_0_K_Å": {"Mg": 0.069, "Ga": 0.05, "I": 0.05}, "rms_displacement_by_axis_at_298_K_Å": {"Mg": {"a": 0.168, "b": 0.179, "c": 0.153}, "Ga": {"a": 0.153, "b": 0.179, "c": 0.137}, "I": {"a": 0.17, "b": 0.188, "c": 0.161}}}, "structure": {"cell": {"a": 14.522, "b": 8.681, "c": 6.84, "beta": 91.89}, "sites": [["Mg", "2a", 0, 0, 0], ["Ga", "4i", 0.1743, 0, 0.6172], ["I", "4i", 0.1755, 0, 0.2423], ["I", "4i", 0.3397, 0, 0.7384], ["I", "8j", 0.0831, 0.2309, 0.7559]], "relaxed_in": "r²SCAN+rVV10", "starting_structure": "a calculated one from the Open Quantum Materials Database"}, "ground_state": {"method": "r²SCAN+rVV10", "program": "dft", "energy_above_hull_meV_per_atom": 6, "magnetic_order": "none"}, "notes_on_the_results": {"notes": ["The zone's boundary is listed only where a wave doubles the cell. The softest mode there has 85% of its kinetic energy on I and 13% on Ga.", "The remaining notes are on the crystal's structure and ground state.", "The crystal's relaxation moved far from the starting structure."]}, "run_times": {"this_property": ["r²SCAN+rVV10 single point (11 atoms, 64 k-points): 42 s on 4 vCPUs (Intel Xeon).", "r²SCAN+rVV10 single point, 91 runs: from 8 s (11 atoms, 64 k-points) to 65 s (22 atoms, 32 k-points) on 16 vCPUs, summing to 50 min.", "r²SCAN DFPT permittivity and Born charges with their ground state (11 atoms, 32 k-points, further k-points of its own for the field's response): 70 s on 16 vCPUs (Intel Xeon).", "phonopy, phonon spectrum and thermal properties from given force constants (11 atoms): 3 s on 4 vCPUs (AMD EPYC).", "phonopy, phonon density of states from given force constants (11 atoms): 2 s on 4 vCPUs (AMD EPYC).", "phonopy, phonon dispersion from given force constants (11 atoms): 1 s on 4 vCPUs (AMD EPYC).", "Together these used 14 vCPU-hours."]}}